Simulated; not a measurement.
{"formula": "Rh3Zn2Si2", "space_group": "R-3m", "property": "Bader charges", "method": {"name": "r²SCAN, with Bader's analysis of the density", "program": "our DFT code", "known_error": "In our tests on over 100 crystals, our DFT code's and VASP's mean charges of an element differed by 0.01 e in the median, and by about 0.3 e at most, in perchlorates, where our DFT code's match a calculation with all the electrons."}, "notes": ["Sites are numbered by element in the order of the structure's list, and are given only where an element's atoms differ by 0.05 e or more.", "A Bader charge is not an oxidation state: in a salt it's usually smaller, and in an alloy it also counts how the atoms share the space.", "Our own script averages the atoms' charges, and gives any maximum of the density on a bond between two like atoms of a non-metal or metalloid to those atoms.", "Electrons between the atoms, as in an electride, count as an atom's unless the density has a maximum there."], "structure": {"cell": {"a": 4.078, "c": 20.482}, "sites": [["Rh", "3a", 0, 0, 0], ["Rh", "6c", 0, 0, 0.261], ["Zn", "6c", 0, 0, 0.1341], ["Si", "6c", 0, 0, 0.3847]], "relaxed_in": "r²SCAN", "starting_structure": "a calculated one from the Alexandria database"}, "values": {"mean_charges_e": {"Rh": -0.86, "Zn": 0.43, "Si": 0.87}, "charges_of_unlike_sites_e": {"Rh1": -0.47, "Rh2": -1.06}, "mean_basin_volumes_Å3": {"Rh": 16.6, "Zn": 13.2, "Si": 11.1}}, "ground_state": {"method": "r²SCAN", "program": "our DFT code", "energy_above_hull_meV_per_atom": 72, "magnetic_order": "none"}, "run_times": {"this_property": ["Our DFT code, r²SCAN single point with Bader charges (7 atoms, 864 k-points): 28 s on 4 vCPUs (Intel Xeon)."]}}